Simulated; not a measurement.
{"formula": "C14H13ClHgN4O3", "space_group": "Cc", "property": "orbital make-up of the electronic states", "method": {"name": "r²SCAN+rVV10, with Löwdin's projections of the states", "program": "our DFT code", "known_error": "In our tests on 61 crystals, our DFT code and VASP agreed within 0.05 eV on a centre and 1 point on a share nine times in ten, but another choice of orbitals often changes a share by 10 to 60% of itself, and typically moves a centre by 0.1 eV, or by 0.3 for an early metal's d and 0.7 for a metal's p."}, "notes": ["Our DFT code projects the states on free atoms' orbitals, made orthogonal by Löwdin's method, and our own script averages over energy, so counts and shares are approximate.", "A shell's centre is the mean energy of the middle 80% of its filled states, over all its element's atoms, and its marks are the means around their 10% and 90% points. Its count includes its share of the bonds, so a formally empty shell has one too.", "Energies are from the valence-band top, and states are counted down to −12 eV, or −17 for Hg 5d. A shell may have gaps between its marks, so its centre is a mean and needn't be a level. Weight in a distant band can pull a mark far out, and the centre too.", "The shares of the highest filled and the lowest empty state are means over any states that are degenerate with them. Those within 0.3 eV can differ, since a flatter band nearby can outweigh that state.", "The rest of the states lies in shells that aren't named, such as most elements' outer s, or in no orbital, as between the atoms. Most metals' empty p shells aren't projected on, so their neighbours' counts and shares take in part of that weight.", "These states are calculated without spin–orbit coupling, which would split Hg 5d."], "caution": "Some of these results are doubtful; see the notes after them.", "values": {"filled_shells": {"Hg 5d": {"electrons_per_atom": 9.8, "centre_eV": -6.76, "lower_mark_eV": -8.0, "upper_mark_eV": -5.4}, "C 2p": {"electrons_per_atom": 2.8, "centre_eV": -5.33, "lower_mark_eV": -9.7, "upper_mark_eV": -1.7}, "O 2p": {"electrons_per_atom": 4.4, "centre_eV": -4.48, "lower_mark_eV": -9.0, "upper_mark_eV": -1.7}, "N 2p": {"electrons_per_atom": 2.8, "centre_eV": -5.93, "lower_mark_eV": -9.5, "upper_mark_eV": -1.2}, "H 1s": {"electrons_per_atom": 0.7, "centre_eV": -6.02, "lower_mark_eV": -10.3, "upper_mark_eV": -3.4}, "Cl 3p": {"electrons_per_atom": 5.5, "centre_eV": -2.93, "lower_mark_eV": -5.4, "upper_mark_eV": -2.2}}, "shares_within_0.3_eV_of_the_valence_band_top_percent": {"C 2p": 55, "N 2p": 30, "O 2p": 12, "H 1s": 1, "the rest": 2}, "shares_within_0.3_eV_of_the_conduction_band_bottom_percent": {"N 2p": 40, "C 2p": 32, "O 2p": 23, "the rest": 4}, "shares_of_the_highest_filled_state_percent": {"C 2p": 52, "N 2p": 33, "O 2p": 12, "the rest": 2}, "shares_of_the_lowest_empty_state_percent": {"N 2p": 43, "C 2p": 31, "O 2p": 20, "Cl 3p": 1, "the rest": 5}}, "structure": {"cell": {"a": 13.448, "b": 15.379, "c": 7.541, "beta": 107.5}, "sites": [["Hg", "4a", -0.0036, 0.1363, -0.0073], ["C", "4a", 0.0607, 0.1435, 0.5141], ["C", "4a", 0.0796, 0.0541, 0.5264], ["C", "4a", 0.0993, 0.469, 0.2531], ["C", "4a", 0.1322, 0.1996, 0.4756], ["C", "4a", 0.1269, 0.444, 0.7451], ["C", "4a", 0.1619, 0.4017, 0.223], ["C", "4a", 0.1696, 0.0205, 0.49], ["C", "4a", 0.2226, 0.1666, 0.4474], ["C", "4a", 0.219, 0.4246, 0.7089], ["C", "4a", 0.241, 0.0775, 0.4519], ["C", "4a", 0.2535, 0.4215, 0.1853], ["C", "4a", 0.2589, 0.2025, 0.9682], ["C", "4a", 0.2705, 0.1054, 0.961], ["C", "4a", 0.2837, 0.4911, 0.6789], ["O", "4a", 0.1794, 0.067, 0.9951], ["O", "4a", 0.4489, 0.0092, 0.3169], ["O", "4a", 0.4847, 0.1284, 0.8179], ["N", "4a", 0.0049, 0.4484, 0.2978], ["N", "4a", 0.0108, 0.0044, 0.0674], ["N", "4a", 0.3713, 0.4642, 0.6347], ["N", "4a", 0.435, 0.4755, 0.1239], ["H", "4a", 0.0768, 0.3933, 0.769], ["H", "4a", 0.1162, 0.2687, 0.4683], ["H", "4a", 0.1364, 0.3352, 0.2246], ["H", "4a", 0.1888, 0.2248, 0.8622], ["H", "4a", 0.243, 0.3577, 0.702], ["H", "4a", 0.2554, 0.2228, 0.1047], ["H", "4a", 0.2805, 0.21, 0.4222], ["H", "4a", 0.2745, 0.084, 0.8254], ["H", "4a", 0.3007, 0.37, 0.1545], ["H", "4a", 0.3109, 0.0527, 0.427], ["H", "4a", 0.3268, 0.2329, 0.9431], ["H", "4a", 0.3398, 0.0822, 0.068], ["H", "4a", 0.4902, 0.3317, 0.0366], ["Cl", "4a", 0.4742, 0.2227, 0.3894]], "relaxed_in": "r²SCAN+rVV10", "starting_structure": "a measured one from the Crystallography Open Database"}, "ground_state": {"method": "r²SCAN+rVV10", "program": "our DFT code", "energy_above_hull_meV_per_atom": 384, "magnetic_order": "none"}, "notes_on_the_results": {"notes": ["What a shell has below the lowest energy that is counted, as in the 2s bands of N, O and F, is left out, so its count can be short. That limit may run through a band here, so the marks and centres of H 1s may depend on it.", "The remaining notes are on the crystal's structure and ground state.", "In our tests on crystals of molecules, so narrow a gap in r²SCAN+rVV10 was typically 25 to 40% narrower than HSE06's, which may itself be too narrow."]}, "run_times": {"this_property": ["Our DFT code, r²SCAN+rVV10 single point with density of states (72 atoms, 36 k-points, 288-point k-mesh for the density of states): 9.5 min on 16 vCPUs (Intel Xeon)."]}}